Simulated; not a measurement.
{"formula": "K2GeO3", "space_group": "Cmc2_1", "property": "effective masses", "method": {"name": "r²SCAN without spin–orbit coupling or phonons, as the bare bands' conductivity masses, averaged over each edge's carriers at 300 K", "program": "The DFT code and BoltzTraP2 26.3.1", "known_error": "We have no test on bands as narrow as its holes', whose masses depend strongly on the functional, and whose real carriers often hop as small polarons, while in our tests the electrons' masses of 12 semiconductors were 8% off HSE06's."}, "notes": ["A carrier's mass is the harmonic mean over directions.", "The distance to the next band is the least at one k-point, among the states within 0.1 eV of the edge.", "A density-of-states mass gives the effective density of states at 300 K, and can lie under the conductivity mass where a band isn't parabolic.", "Coordinates of k are in the reciprocal axes of the conventional cell.", "The remaining notes are on the crystal's structure and ground state.", "The gap in r²SCAN is typically 20 to 30% too narrow, by our tests."], "caution": "The crystal's structure or ground state is in some doubt; see the notes after the results.", "values": {"electron_mass_mₑ": 0.48, "electron_masses_by_direction_mₑ": {"along c": 0.46, "along b": 0.48, "along a": 0.5}, "electron_density_of_states_mass_mₑ": 0.47, "effective_density_of_conduction_states_at_300_K_per_cm3": 8.2e+18, "conduction_bottom_at": "Γ", "distance_to_the_next_conduction_band_eV": 2.8, "hole_mass_mₑ": 20, "hole_masses_by_direction_mₑ": {"along c": 15, "along a": 18, "along b": 38}, "hole_density_of_states_mass_mₑ": 14, "effective_density_of_valence_states_at_300_K_per_cm3": 1.3e+21, "valence_top_at": "zone-boundary point k = (1, 0, 0)", "distance_to_the_next_valence_band_eV": 0.0}, "structure": {"cell": {"a": 11.909, "b": 6.827, "c": 5.332}, "sites": [["K", "8b", 0.1621, 0.1634, 0], ["Ge", "4a", 0, 0.35, 0.4656], ["O", "4a", 0, 0.422, 0.1354], ["O", "8b", 0.1241, 0.224, 0.5101]], "relaxed_in": "r²SCAN", "starting_structure": "a calculated one, made by putting other elements into a structure from the Materials Project or the Crystallography Open Database and relaxing it with the learned potential PET-OMat"}, "ground_state": {"method": "r²SCAN", "program": "dft", "energy_above_hull_meV_per_atom": 15, "magnetic_order": "none"}, "notes_on_the_results": {"notes": ["The remaining notes are on the crystal's structure and ground state.", "The crystal lies 15 meV per atom above another structure of this formula, one built by analogy with a form of K₂CoO₃, in space group Cmce."]}, "run_times": {"this_property": ["r²SCAN single point with band energies, 2 runs (12 atoms, 48 k-points): 23 s (bands at 52 k-points) and 29 s (bands at 77 k-points) on 4 vCPUs (Intel Xeon).", "r²SCAN single point with band energies, 3 runs (12 atoms, 48 k-points): from 21 s (bands at 166 k-points) to 25 s (bands at 320 k-points) on 16 vCPUs (Intel Xeon), summing to 70 s.", "BoltzTraP2, band interpolation and Boltzmann transport (12 atoms, 7 bands, 255 irreducible k-points): 5 s on 4 vCPUs (Intel Xeon).", "Together these used 22 vCPU-minutes."]}}